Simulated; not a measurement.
{"formula": "LaTl3", "space_group": "Pm-3m", "property": "phonon-limited electrical resistivity", "method": {"name": "Harmonic phonons and their coupling to the electrons by linear response in r²SCAN, without spin–orbit coupling, and then the Boltzmann equation, whose result our own script scales to the converged plasma energy", "program": "dft", "known_error": "In our tests it gave 0.35 to 1.6 times the measured resistivities of 37 compounds, and typically 0.85 times."}, "notes": ["The mesh of phonons stands for a supercell 15 Å wide. The electrons' smearing of 0.4 eV, with which the phonons were calculated, can hide a weak charge-density wave. For the sums over the Fermi surface, the phonons and their coupling were interpolated onto a much denser mesh.", "The wire is a square one along an edge of the cubic cell, whose walls scatter every electron diffusely. Wires in other directions may differ: in our two tests on cubic metals, they gave up to 7% more in NiAl, and about twice as much in ReO₃.", "Spin–orbit coupling is left out, which may matter with Tl.", "In our tests on 20 superconductors, λ in r²SCAN was typically 1.5 times the value inferred from experiment."], "caution": "Some of these results are doubtful; see the notes after them.", "structure": {"cell": {"a": 4.863}, "sites": [["La", "1a", 0, 0, 0], ["Tl", "3c", 0, 0.5, 0.5]], "relaxed_in": "r²SCAN", "starting_structure": "a calculated one from the Materials Project"}, "values": {"resistivity_300K_microohm_cm": 22, "resistivity_rise_300K_percent_per_K": 0.34, "resistivity_77K_microohm_cm": 5.1, "resistivity_of_8nm_wire_along_best_of_three_axes_300K_microohm_cm": 39, "current_weighted_mean_free_path_300K_nm": 6.5, "drude_lifetime_300K_fs": 6.8, "electronic_thermal_conductivity_by_wiedemann_franz_300K_W_per_m_K": 33, "plasma_energy_eV": 5.7, "root_mean_square_fermi_speed_1e6_m_per_s": 0.8, "states_of_both_spins_at_fermi_level_per_eV_per_atom": 0.55, "electron_phonon_coupling_lambda": 0.61, "transport_electron_phonon_coupling": 0.61, "phonon_energy_below_which_half_of_the_transport_coupling_lies_meV": 6.7, "phonon_energy_below_which_half_of_the_resistivity_at_77K_lies_meV": 6.6}, "ground_state": {"method": "r²SCAN", "program": "dft", "energy_above_hull_meV_per_atom": 0, "magnetic_order": "none"}, "notes_on_the_results": {"notes": ["A separate calculation in PBEsol, with spin–orbit coupling, gave 38 μΩ cm at 300 K, so either value may be well off.", "In μΩ cm, the resistivity is 1207 times the transport coupling, λ_tr, over the square of the plasma energy in eV, times 0.99 for how fully 300 K excites the phonons, and times 0.98 for the rest: the current favours the states that scatter least, and the bands change within kT of the Fermi level. The rise with temperature and the value at 77 K are by Ziman's formula, which at 77 K lay 10 to 80% above the full Boltzmann equation in our tests.", "The mean free path isn't scaled to the converged plasma energy, and its convergence with the mesh for the Fermi surface wasn't checked. With an eighth of the points on the mesh for the Fermi surface, the resistivity comes out within 1%, and the wire's differs by under 1%. The full mesh's density of states is within 3% of the converged one. The phonons' own mesh wasn't refined. The phonons were calculated directly at none of the wavevectors that would double the primitive cell, so an instability there could be missed.", "The remaining notes are on the crystal's structure and ground state.", "Learned potentials relaxed some other structures of this formula and put them higher, and DFT didn't calculate them, so one may still be lower.", "Spin–orbit coupling takes the ground state's density of states at the Fermi level from 0.54 to 0.67 per eV per atom."]}, "run_times": {"this_property": ["r²SCAN single point (4 atoms, 5×5×5 k-mesh): 5 s on 4 vCPUs (AMD EPYC).", "r²SCAN relaxation, 2 runs (4 atoms): 7 s (500 k-points, 3 steps) and 11 s (2,048 k-points, 2 steps) on 4 vCPUs (AMD EPYC).", "r²SCAN DFPT electron–phonon coupling with its ground state, Boltzmann resistivity and Eliashberg equations (4 atoms, 9×9×9 k-mesh, 3×3×3 q-mesh, 20×20×20 fine k- and q-mesh): 4.6 min on 16 vCPUs (AMD EPYC).", "Together these used 75 vCPU-minutes."]}}